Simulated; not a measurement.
{"formula": "La5Mg4Zn", "space_group": "P4/mmm", "property": "electric field gradients and quadrupole couplings", "method": {"name": "r²SCAN", "program": "dft", "known_error": "In our tests on 74 crystals, none a known magnet or with a U, 83 quadrupole couplings lay typically 10% from the measured ones, but small ones can be far off, and in four salts with nearly degenerate d orbitals Fe's Mössbauer splittings were mostly 1.6 to 3 times too large."}, "notes": ["The gradients are for atoms at rest. Vzz is the tensor's principal value of largest size. A coupling is the size of eQVzz/h, for the isotope's tabulated quadrupole moment Q (Stone, IAEA, INDC(NDS)-0833, 2021). A site's number counts its element's sites in the structure's order.", "The gradients are those of the magnetic state, whose order, uneven filling of the orbitals or slight distortion can give a site a gradient or an asymmetry that the structure's symmetry forbids. Where it makes a site's atoms differ, the largest is given. An NQR line leaves out the hyperfine field of that order, which would split it."], "caution": "Some of these results are doubtful; see the notes after them.", "values": {"sites": {"La1": {"Vzz_1e21_V_per_m2": -1.69, "asymmetry": 0.0, "Vzz_axis": "along c", "isotope": "139La", "quadrupole_coupling_size_MHz": 8.42, "highest_NQR_line_MHz": 1.8}, "La2": {"Vzz_1e21_V_per_m2": -3.21, "asymmetry": 0.0, "Vzz_axis": "along c", "isotope": "139La", "quadrupole_coupling_size_MHz": 16.0, "highest_NQR_line_MHz": 3.42}, "La3": {"Vzz_1e21_V_per_m2": 5.1, "asymmetry": 0.0, "Vzz_axis": "along c (towards a neighbouring La)", "isotope": "139La", "quadrupole_coupling_size_MHz": 25.4, "highest_NQR_line_MHz": 5.45}, "Mg1": {"Vzz_1e21_V_per_m2": 0.05, "asymmetry": 0.0, "isotope": "25Mg", "quadrupole_coupling_size_MHz": 0.251, "highest_NQR_line_MHz": 0.075}, "Mg2": {"Vzz_1e21_V_per_m2": 0.13, "asymmetry": 0.0, "isotope": "25Mg", "quadrupole_coupling_size_MHz": 0.634, "highest_NQR_line_MHz": 0.19}, "Zn": {"Vzz_1e21_V_per_m2": -0.23, "asymmetry": 0.0, "isotope": "67Zn", "quadrupole_coupling_size_MHz": 0.687, "highest_NQR_line_MHz": 0.206}}}, "structure": {"cell": {"a": 3.909, "c": 19.944}, "sites": [["La", "1a", 0, 0, 0], ["La", "2g", 0, 0, 0.2039], ["La", "2g", 0, 0, 0.4146], ["Mg", "2h", 0.5, 0.5, 0.102], ["Mg", "2h", 0.5, 0.5, 0.3069], ["Zn", "1d", 0.5, 0.5, 0.5]], "relaxed_in": "r²SCAN", "starting_structure": "a calculated one from the Alexandria database"}, "ground_state": {"method": "r²SCAN", "program": "dft", "energy_above_hull_meV_per_atom": 2, "magnetic_order": "ferrimagnetic", "kind_of_order_is_decided_in_this_method": false}, "notes_on_the_results": {"notes": ["At Mg1, Mg2 and Zn, a coarser mesh of k-points may change the gradient by up to a quarter, or by 0.04 × 10²¹ V/m² where it is small.", "The remaining notes are on the crystal's structure and ground state.", "The magnetic order is undecided, since the lowest states are too close to rank with confidence. DFT often gives a metal weak moments that the real one lacks, so this one's may not be real."]}, "run_times": {"this_property": ["r²SCAN single point with electric field gradients, 2 runs (10 atoms, spin-polarised): 45 s (676 k-points) and 70 s (1,350 k-points) on 16 vCPUs (AMD EPYC)."]}}